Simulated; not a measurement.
{"formula": "Mg2Nb2O7", "space_group": "P-1", "property": "electric field gradients and quadrupole couplings", "method": {"name": "r²SCAN", "program": "dft", "known_error": "In our tests on 74 crystals, 83 quadrupole couplings of various elements lay typically 10% from the measured ones, and within 25% four times in five, though small ones can be far off."}, "notes": ["The gradients are for atoms at rest. Vzz is the tensor's principal value of largest size. A coupling is the size of eQVzz/h, for the isotope's tabulated quadrupole moment Q (Stone, IAEA, INDC(NDS)-0833, 2021). A site's number counts its element's sites in the structure's order.", "The remaining notes are on the crystal's structure and ground state.", "In a wide-gap oxide of Ti, V, Nb, Ta, Mo or W, the gap in r²SCAN is typically 0 to 15% below the measured edge of absorption, by our tests."], "caution": "Some of these results are doubtful; see the notes after them.", "structure": {"cell": {"a": 5.276, "b": 5.391, "c": 10.373, "alpha": 103.7, "beta": 95.19, "gamma": 100.25}, "sites": [["Mg", "2i", 0.0057, 0.2912, 0.0861], ["Mg", "2i", 0.0092, 0.2887, 0.5722], ["Nb", "2i", 0.3737, 0.3167, 0.8563], ["Nb", "2i", 0.4283, 0.2435, 0.3625], ["O", "2i", 0.1462, 0.4675, 0.7615], ["O", "2i", 0.1606, 0.0787, 0.9183], ["O", "2i", 0.1466, 0.0655, 0.4165], ["O", "2i", 0.2765, 0.5653, 0.5042], ["O", "2i", 0.291, 0.5966, 0.0227], ["O", "2i", 0.3356, 0.3664, 0.2194], ["O", "2i", 0.4418, 0.0598, 0.7056]], "relaxed_in": "r²SCAN", "starting_structure": "a guess, made by putting other elements into another crystal's structure, and relaxing or resizing it with learned potentials"}, "values": {"sites": {"Mg1": {"Vzz_1e21_V_per_m2": 0.84, "asymmetry": 0.46, "isotope": "25Mg", "quadrupole_coupling_size_MHz": 4.02, "highest_NQR_line_MHz": 1.16}, "Mg2": {"Vzz_1e21_V_per_m2": 1.41, "asymmetry": 0.45, "isotope": "25Mg", "quadrupole_coupling_size_MHz": 6.78, "highest_NQR_line_MHz": 1.96}, "Nb1": {"Vzz_1e21_V_per_m2": -9.07, "asymmetry": 0.34, "Vzz_axis": "at 89° to its shortest bond (to O)", "isotope": "93Nb", "quadrupole_coupling_size_MHz": 70.2, "highest_NQR_line_MHz": 11.6}, "Nb2": {"Vzz_1e21_V_per_m2": 6.82, "asymmetry": 1.0, "isotope": "93Nb", "quadrupole_coupling_size_MHz": 52.8, "highest_NQR_line_MHz": 8.04}, "O1": {"Vzz_1e21_V_per_m2": -2.63, "asymmetry": 0.54, "isotope": "17O", "quadrupole_coupling_size_MHz": 1.63, "highest_NQR_line_MHz": 0.464}, "O2": {"Vzz_1e21_V_per_m2": -0.71, "asymmetry": 0.97, "isotope": "17O", "quadrupole_coupling_size_MHz": 0.439, "highest_NQR_line_MHz": 0.116}, "O3": {"Vzz_1e21_V_per_m2": 1.41, "asymmetry": 0.32, "isotope": "17O", "quadrupole_coupling_size_MHz": 0.875, "highest_NQR_line_MHz": 0.257}, "O4": {"Vzz_1e21_V_per_m2": -1.61, "asymmetry": 0.55, "isotope": "17O", "quadrupole_coupling_size_MHz": 0.995, "highest_NQR_line_MHz": 0.284}, "O5": {"Vzz_1e21_V_per_m2": -2.92, "asymmetry": 0.68, "isotope": "17O", "quadrupole_coupling_size_MHz": 1.8, "highest_NQR_line_MHz": 0.504}, "O6": {"Vzz_1e21_V_per_m2": -1.76, "asymmetry": 0.32, "isotope": "17O", "quadrupole_coupling_size_MHz": 1.09, "highest_NQR_line_MHz": 0.32}, "O7": {"Vzz_1e21_V_per_m2": -1.74, "asymmetry": 0.61, "isotope": "17O", "quadrupole_coupling_size_MHz": 1.08, "highest_NQR_line_MHz": 0.305}}}, "ground_state": {"method": "r²SCAN", "program": "dft", "energy_above_hull_meV_per_atom": 45, "magnetic_order": "none"}, "notes_on_the_results": {"notes": ["By Löwdin's projections, Nb1's d orbitals hold 3.05 electrons, and dxy + dx²−y² − (dxz + dyz)/2 − dz² is −0.07, with z along the axis of Vzz; Nb2's d orbitals hold 3.08 electrons, and dxy + dx²−y² − (dxz + dyz)/2 − dz² is +0.09, with z along the axis of Vzz. These counts move charge from anions to cations, so they compare only between sites with like neighbours, and to about 0.03 electron. A positive imbalance makes Vzz more positive, but uneven p orbitals, which aren't counted, often outweigh it.", "Where the asymmetry is near 1, Vzz's sign and axis say little.", "The remaining notes are on the crystal's structure and ground state.", "The crystal's relaxation moved far from the starting structure."]}, "run_times": {"this_property": ["r²SCAN single point with electric field gradients (22 atoms, 160 k-points): 11 s on 16 vCPUs (AMD EPYC).", "r²SCAN single point (22 atoms, 160 k-points): 17 s on 16 vCPUs (AMD EPYC).", "Together these used 7.5 vCPU-minutes."]}}